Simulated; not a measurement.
{"formula": "TaMn2B4", "space_group": "Immm", "property": "plasma frequency and Fermi velocity", "method": {"name": "r²SCAN", "program": "The DFT code and BoltzTraP2 26.3.1", "known_error": "In our tests on 28 metals, its plasma frequencies missed the measured ones by 13% in the median and were mostly too high, most of all in the magnets Fe and FeSn, at 1.7 and 2.6 times the measured."}, "notes": ["BoltzTraP2 interpolated the bands from 554 irreducible k-points. The sums over the Fermi surface are at 300 K, without spin–orbit coupling. The plasma frequency is Drude's, unscreened. All electrons are taken to have one mean free path λ, which isn't calculated. Correlations that make electrons heavier are left out.", "These are the figures of the magnetic order that is given, and can change much with that order.", "The remaining notes are on the crystal's structure and ground state.", "r²SCAN can give a metal moments that are too large, or that the real one lacks, and can choose the wrong order."], "values": {"plasma_frequency_eV": 3.99, "rms_fermi_velocity_1e5_m_per_s": 4.75, "resistivity_times_mean_free_path_1e-16_ohm_m2": 15.7, "lowest_plasma_frequency_eV": 3.78, "highest_plasma_frequency_eV": 4.35, "resistivity_times_mean_free_path_along_best_axis_1e-16_ohm_m2": 12.8, "resistivity_times_mean_free_path_along_worst_axis_1e-16_ohm_m2": 17.9, "spin_polarisation_of_current_percent": -13}, "structure": {"cell": {"a": 3.022, "b": 3.158, "c": 12.926}, "sites": [["Ta", "2a", 0, 0, 0], ["Mn", "4j", 0.5, 0, 0.1877], ["B", "4i", 0, 0, 0.4289], ["B", "4j", 0.5, 0, 0.3549]], "relaxed_in": "r²SCAN", "starting_structure": "a calculated one from the Materials Project"}, "ground_state": {"method": "r²SCAN", "program": "dft", "energy_above_hull_meV_per_atom": 0, "magnetic_order": "ferromagnetic"}, "notes_on_the_results": {"notes": ["The plasma frequency is 4.35 eV along a, 3.80 along b and 3.78 along c, with a root mean square of 3.99.", "The resistivity times λ is 12.8 × 10⁻¹⁶ Ω m² along a, 17.4 along b and 17.9 along c, with a harmonic mean of 15.7.", "The mean plasma frequency is 2.63 eV for the majority spin and 2.99 eV for the minority spin, which add in squares. In these sums the two spins have 0.10 and 0.14 states per eV and atom, with root-mean-square velocities of 4.83 and 4.69 × 10⁵ m/s. With one relaxation time, the current's spin polarisation is 13%, in favour of the minority spin."]}, "run_times": {"this_property": ["r²SCAN single point with band energies, 3 runs (7 atoms, 1,600 k-points, spin-polarised): from 28 s (bands at 192 k-points) to 34 s (bands at 554 k-points) on 16 vCPUs (AMD EPYC), summing to 93 s.", "BoltzTraP2, band interpolation and Boltzmann transport, 2 runs (7 atoms): 7 s (6 bands, 192 irreducible k-points) and 9 s (7 bands, 554 irreducible k-points) on 4 vCPUs (Intel Xeon).", "Together these used 26 vCPU-minutes."]}}